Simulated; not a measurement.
{"formula": "GdWO4Cl", "space_group": "C2/m", "property": "orbital make-up of the electronic states", "method": {"name": "r²SCAN, with Löwdin's projections of the states", "program": "our DFT code", "known_error": "In our tests on 61 crystals, our DFT code and VASP agreed within 0.05 eV on a centre and 1 point on a share nine times in ten, but another choice of orbitals often changes a share by 10 to 60% of itself, and typically moves a centre by 0.1 eV, or by 0.3 for an early metal's d and 0.7 for a metal's p."}, "notes": ["Our DFT code projects the states on free atoms' orbitals, made orthogonal by Löwdin's method, and our own script averages over energy, so counts and shares are approximate.", "A shell's centre is the mean energy of the middle 80% of its filled states, over all its element's atoms, and its marks are the means around their 10% and 90% points. Its count includes its share of the bonds, so a formally empty shell has one too.", "What a shell has below the lowest energy that is counted, as in the 2s bands of N, O and F, is left out, so its count can be short.", "r²SCAN puts Gd's filled 4f states about 3 eV too high, and its empty ones too low.", "Energies are from the valence-band top, and states are counted down to −12 eV. A shell may have gaps between its marks, so its centre is a mean and needn't be a level. Weight in a distant band can pull a mark far out, and the centre too.", "The shares of the highest filled and the lowest empty state are means over any states that are degenerate with them. Those within 0.3 eV can differ, since a flatter band nearby can outweigh that state.", "The rest of the states lies in shells that aren't named, such as most elements' outer s, or in no orbital, as between the atoms. Most metals' empty p shells aren't projected on, so their neighbours' counts and shares take in part of that weight.", "The d shell of Gd is wide enough to take in part of the neighbours' states, so its weight in the filled states can be too high.", "These states are calculated without spin–orbit coupling, which would split Gd 4f and W 5d.", "The remaining notes are on the crystal's structure and ground state.", "In a wide-gap oxide of Ti, V, Nb, Ta, Mo or W, the gap in r²SCAN is typically 0 to 15% below the measured edge of absorption, by our tests.", "r²SCAN can choose the wrong magnetic order, or give one to a crystal that really has none."], "caution": "The crystal's structure or ground state is in some doubt; see the notes after the results.", "structure": {"cell": {"a": 10.356, "b": 7.347, "c": 6.916, "beta": 107.36}, "sites": [["Gd", "4i", 0.2227, 0, 0.1154], ["W", "4i", 0.3632, 0, 0.7338], ["O", "4i", 0.2968, 0, 0.4686], ["O", "4i", 0.4582, 0, 0.1968], ["O", "8j", 0.1987, 0.3114, 0.155], ["Cl", "4i", 0.0106, 0, 0.764]], "relaxed_in": "r²SCAN", "starting_structure": "a calculated one from the Materials Project"}, "values": {"filled_shells": {"Gd 5d": {"electrons_per_atom": 1.1, "centre_eV": -3.11, "lower_mark_eV": -5.0, "upper_mark_eV": -1.0}, "Gd 4f": {"electrons_per_atom": 7.1, "centre_eV": -2.92, "lower_mark_eV": -3.2, "upper_mark_eV": -2.5}, "W 5d": {"electrons_per_atom": 3.1, "centre_eV": -4.44, "lower_mark_eV": -5.1, "upper_mark_eV": -3.3}, "O 2p": {"electrons_per_atom": 4.8, "centre_eV": -2.89, "lower_mark_eV": -4.8, "upper_mark_eV": -1.2}, "Cl 3p": {"electrons_per_atom": 5.5, "centre_eV": -0.96, "lower_mark_eV": -2.3, "upper_mark_eV": -0.3}}, "shares_within_0.3_eV_of_the_valence_band_top_percent": {"Cl 3p": 91, "Gd 5d": 3, "O 2p": 3, "Gd 4f": 1, "the rest": 1}, "shares_within_0.3_eV_of_the_conduction_band_bottom_percent": {"W 5d": 35, "Gd 4f": 35, "O 2p": 14, "Gd 5d": 11, "Cl 3p": 1, "the rest": 3}, "shares_of_the_highest_filled_state_percent": {"Cl 3p": 92, "Gd 5d": 3, "O 2p": 2, "Gd 4f": 1, "the rest": 1}, "shares_of_the_lowest_empty_state_percent": {"W 5d": 48, "Gd 5d": 26, "O 2p": 15, "Gd 4f": 6, "Cl 3p": 2, "the rest": 2}}, "ground_state": {"method": "r²SCAN", "program": "our DFT code", "energy_above_hull_meV_per_atom": 0, "magnetic_order": "antiferromagnetic", "kind_of_order_is_decided_in_this_method": false}, "notes_on_the_results": {"notes": ["The remaining notes are on the crystal's structure and ground state.", "The magnetic order is undecided, since the lowest states are too close to rank with confidence.", "The gap depends on the order: in r²SCAN and on the same k-points, another state, with a net moment of 7.0 μB per formula unit, has a gap that is 0.07 eV narrower."]}, "run_times": {"this_property": ["Our DFT code, r²SCAN single point with density of states (14 atoms, 100 k-points, 900-point k-mesh for the density of states, spin-polarised): 1.9 min on 16 vCPUs (AMD EPYC)."]}}